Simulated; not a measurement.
{"formula": "Sn21O6(OH)14Cl16", "space_group": "R32", "property": "relaxed structure and formation energy", "method": {"name": "r²SCAN", "program": "dft", "known_error": "On oxides and halides in our tests, it missed measured formation enthalpies by 0.07 eV per atom and volumes by 1% on average. Its competing phases and elements may have used any of our builds. Put on one zero, their energies agreed within 0.13 meV per atom in nine of ten, but about one magnetic run in fifty ended in another state."}, "notes": ["The values with spin–orbit coupling rest on a further run, with no atom moved. All the others leave it out.", "The hull is built from a list of measured and predicted phases of these elements, in the same method. Most of those were relaxed by a learned potential and then loosely by DFT, which in a few left the potential's cell as it was.", "A label such as Sn1 counts that element's sites, in the structure's order.", "Our list of phases has no other structure of this formula, so none was compared.", "The gap in r²SCAN is typically 20 to 30% too narrow, by our tests."], "structure": {"cell": {"a": 10.11, "c": 43.993}, "sites": [["Sn", "6c", 0, 0, 0.0677], ["Sn", "6c", 0, 0, 0.3031], ["Sn", "6c", 0, 0, 0.4091], ["Sn", "9d", 0.2712, 0, 0], ["Sn", "18f", 0.0012, 0.7396, 0.7617], ["Sn", "18f", 0.0345, 0.2193, 0.1298], ["O", "6c", 0, 0, 0.1531], ["O", "18f", -0.0093, 0.1589, 0.6659], ["O", "18f", 0.0058, 0.8302, 0.5609], ["O", "18f", 0.0179, 0.851, 0.8967], ["H", "6c", 0, 0, 0.1751], ["H", "18f", 0.0165, 0.8607, 0.4601], ["H", "18f", 0.0983, 0.2026, 0.3472], ["Cl", "3b", 0, 0, 0.5], ["Cl", "9e", 0.632, 0, 0.5], ["Cl", "18f", 0.0016, 0.6706, 0.6266], ["Cl", "18f", 0.0058, 0.3426, 0.6011]], "relaxed_in": "r²SCAN", "before_relaxation": {"source": "a calculated one from the Materials Project", "space_group": "R32", "cell": {"a": 10.254, "c": 44.774}, "sites": [["Sn", "6c", 0, 0, 0.0687], ["Sn", "6c", 0, 0, 0.3043], ["Sn", "6c", 0, 0, 0.411], ["Sn", "9d", 0.2659, 0, 0], ["Sn", "18f", 0.0057, 0.7446, 0.7616], ["Sn", "18f", 0.0378, 0.2199, 0.1308], ["O", "6c", 0, 0, 0.1541], ["O", "18f", 0.001, 0.1647, 0.6645], ["O", "18f", 0.0032, 0.8263, 0.5598], ["O", "18f", 0.0202, 0.8524, 0.896], ["H", "6c", 0, 0, 0.1759], ["H", "18f", 0.0178, 0.8581, 0.461], ["H", "18f", 0.0844, 0.1962, 0.3493], ["Cl", "3b", 0, 0, 0.5], ["Cl", "9e", 0.6251, 0, 0.5], ["Cl", "18f", 0.001, 0.6723, 0.6256], ["Cl", "18f", 0.0065, 0.349, 0.6013]]}}, "values": {"formation_energy_eV_per_atom": -1.229, "energy_above_hull_meV_per_atom": 0, "cohesive_energy_eV_per_atom": 3.75, "band_gap_eV": 3.46, "gap_is_direct": false, "least_direct_gap_eV": 3.48, "density_g_per_cm3": 4.34, "volume_Å3_per_atom": 18.28, "magnetic_order": "none", "formation_energy_with_spin_orbit_eV_per_atom": -1.221, "band_gap_with_spin_orbit_eV": 3.4, "least_direct_gap_with_spin_orbit_eV": 3.43, "dimensions_of_bonding": 3, "is_polar": false, "nearest_neighbours_Å": {"O–H": 0.97, "Sn–O": 2.12, "H–Cl": 2.31, "Sn–Cl": 2.54}, "neighbours": {"Sn1": "3 O at 2.24 Å and 3 Cl at 3.30 Å [distorted SnO₃ trigonal pyramid; 3 more Cl at 3.59 Å]", "Sn2": "3 O at 2.15 Å [SnO₃ trigonal pyramid]", "Sn3": "3 O at 2.19 Å and 3 Cl at 3.46 Å [SnO₃ trigonal pyramid; 3 more Cl at 3.69 Å]", "Sn4": "2 O at 2.12 Å (86° apart) and 2 Cl at 2.94 Å [SnO₂Cl₂, all to one side, with angles of 82, 83, 86 and 158°]", "Sn5": "2 O at 2.16 and 2.21 Å (86° apart) and 4 Cl (1 at 2.54 and 3 at 3.21 to 3.41 Å) [SnO₂Cl trigonal pyramid]", "Sn6": "3 O (1 at 2.15, 1 at 2.27 and 1 at 2.31 Å) and 2 Cl at 3.11 and 3.16 Å [1 more O at 3.05 Å]", "O1": "1 H at 0.97 Å and 3 Sn at 2.31 Å", "O2 and O3": "1 H at 0.97 to 0.98 Å and 2 Sn at 2.12 to 2.19 Å (Sn–O–Sn 127 to 136°)", "O4": "4 Sn at 2.15 to 2.27 Å", "H1": "1 O at 0.97 Å", "H2 and H3": "1 O at 0.97 to 0.98 Å, facing 1 Cl at 2.31 to 2.34 Å (O–H···Cl 151 to 169°)", "Cl1": "6 H at 2.31 Å", "Cl2": "2 H at 2.84 Å (bonded to other atoms) and 4 Sn (2 at 3.16 and 2 at 3.21 Å)", "Cl3": "1 H at 2.34 Å (bonded to another atom) and 1 Sn at 2.54 Å", "Cl4": "6 Sn at 2.94 to 3.46 Å"}, "shortest_distances_of_other_pairs_Å": {"Sn–Sn": 3.42}, "lowest_mixture_of_other_formulas": [{"formula": "SnCl2·2H2O", "space_group": "P2_1/c", "share_of_atoms": 0.444, "formation_energy_eV_per_atom": -1.096, "structure_is_from": "the Materials Project"}, {"formula": "SnO2", "space_group": "P4_2/mnm", "share_of_atoms": 0.275, "formation_energy_eV_per_atom": -1.869, "structure_is_from": "the Materials Project"}, {"formula": "SnCl2", "space_group": "Pnma", "share_of_atoms": 0.19, "formation_energy_eV_per_atom": -1.143, "structure_is_from": "the Materials Project"}, {"formula": "Sn", "share_of_atoms": 0.091}], "energy_above_that_mixture_meV_per_atom": -12}, "measured": ["Measured: density 4.42 g/cm³.", "Measured: volume 17.97 Å³/atom (diffraction)."], "notes_on_the_results": {"notes": ["DFT reaches this structure both by itself and after a learned potential has taken the relaxation's first steps. No distortion of lower symmetry was looked for, except any that an order of spins or orbitals brings, so the crystal may be unstable against one.", "Through its 2 to 3 O and 0 to 4 Cl, each Sn shares faces with 0 to 3 Sn, edges with 0 to 4 Sn, and corners with 3 to 12 Sn (Sn–Cl/O–Sn 81 to 179°).", "The formation energy is relative to grey Sn, O₂ molecules, H₂ molecules and Cl₂ molecules.", "The relaxed crystal is itself among the listed phases, one from the Materials Project, and the Materials Project or the COD lists a sample in its space group.", "No moments survive from a start with parallel spins.", "The band gap is indirect, from the zone-boundary point k = (0, 0.5, 1) to a point near k = (0.01, 0.27, 1.23). At their nearest, the two edges' k-points lie 0.17 Å⁻¹ apart. The least direct gap lies at the zone-boundary point k = (0, 0.5, 1). Here k is in the reciprocal axes of the conventional cell."]}, "run_times": {"relaxation_and_ground_state": ["The learned potential PET-MAD, first guess at the structure, which DFT may not use (71 atoms): 20 s on 4 vCPUs (AMD EPYC).", "r²SCAN single point, 2 runs (71 atoms, 16 k-points, spin-polarised): 30 to 31 s each on 16 vCPUs (AMD EPYC).", "r²SCAN single point (71 atoms, 2×2×2 k-mesh): 36 s on 4 vCPUs (AMD EPYC).", "r²SCAN relaxation, 4 runs (71 atoms): from 16 s (4 k-points, 7 steps) to 68 s (16 k-points, 10 steps) on 16 vCPUs (AMD EPYC), summing to 2.4 min.", "r²SCAN single point with band energies, 5 runs (71 atoms, 16 k-points): from 53 s (bands at 19 k-points) to 2.1 min (bands at 36 k-points) on 16 vCPUs (AMD EPYC), summing to 6.8 min.", "r²SCAN+SOC single point with band energies (71 atoms, 2×2×2 k-mesh, bands at 9 k-points): 1.8 min on 16 vCPUs (AMD EPYC).", "Together these used 3.3 vCPU-hours."]}}